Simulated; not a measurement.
{"formula": "RbCoVCl6", "space_group": "C2", "property": "relaxed structure and formation energy", "method": {"name": "r²SCAN+U+rVV10 (U = 2.3 eV on Co and 1 eV on V)", "program": "dft", "known_error": "On oxides and halides with a U in our tests, it missed measured formation enthalpies by 0.03 eV per atom and volumes by 2% on average. Its competing phases and elements may have used any of our builds. Put on one zero, their energies agreed within 0.13 meV per atom in nine of ten, but about one magnetic run in fifty ended in another state."}, "notes": ["A learned potential took the relaxation's first steps, and DFT finished it. No distortion of lower symmetry was looked for, except any that an order of spins or orbitals brings, so the crystal may be unstable against one.", "The hull is built from a list of measured and predicted phases of these elements, in the same method. Most of those were relaxed by a learned potential and then loosely by DFT, which in a few left the potential's cell as it was.", "The energies of the metals with a U, and of O₂, F₂ and Cl₂, each have a shift that is fitted to measured formation enthalpies.", "A label such as Cl1 counts that element's sites, in the structure's order.", "The crystal's structure is within 0.1 Å of space group P312.", "The formation energy is relative to bcc Rb, Co's fitted energy, V's fitted energy and Cl₂'s fitted energy.", "Our list of phases has no other structure of this formula, so none was compared.", "In our tests on five chlorides and bromides, the gap in r²SCAN with a U was up to 1.5 eV too narrow.", "r²SCAN+U+rVV10 can choose the wrong magnetic order, or give one to a crystal that really has none.", "With a U, an order of the d orbitals can distort a crystal far more than it really does."], "caution": "Some of these results are doubtful; see the notes after them.", "structure": {"cell": {"a": 6.265, "b": 10.844, "c": 7.261, "beta": 90.53}, "sites": [["Rb", "2a", 0, 0, 0], ["Co", "2b", 0, 0.6675, 0.5], ["V", "2b", 0, 0.3326, 0.5], ["Cl", "4c", 0.1226, 0.4977, 0.6937], ["Cl", "4c", 0.1795, 0.1877, 0.691], ["Cl", "4c", 0.187, 0.8189, 0.6886]], "relaxed_in": "r²SCAN+U+rVV10 (U = 2.3 eV on Co and 1 eV on V)", "before_relaxation": {"source": "a calculated one from the Alexandria database", "space_group": "P312", "cell": {"a": 6.334, "c": 7.407}, "sites": [["Rb", "1a", 0, 0, 0], ["Co", "1d", "1/3", "2/3", 0.5], ["V", "1f", "2/3", "1/3", 0.5], ["Cl", "6l", 0.3783, 0.0061, 0.6857]]}}, "values": {"formation_energy_eV_per_atom": -1.522, "energy_above_hull_meV_per_atom": 32, "band_gap_eV": 1.48, "gap_is_direct": true, "least_direct_gap_eV": 1.48, "density_g_per_cm3": 2.75, "volume_Å3_per_atom": 27.4, "magnetic_order": "ferrimagnetic", "kind_of_order_is_decided_in_this_method": false, "net_moment_μB_per_formula_unit": 1.0, "dimensions_of_bonding": 3, "is_polar": false, "nearest_neighbours_Å": {"V–Cl": 2.37, "Co–Cl": 2.43, "Rb–Cl": 3.22}, "neighbours": {"Rb": "6 Cl (2 at 3.22, 2 at 3.23 and 2 at 3.24 Å) [RbCl₆ octahedron, angles 76 to 105°]", "Co": "6 Cl (2 at 2.43, 2 at 2.44 and 2 at 2.46 Å) [CoCl₆ octahedron, angles 82 to 98°]", "V": "6 Cl (2 at 2.37, 2 at 2.40 and 2 at 2.41 Å) [VCl₆ octahedron, angles 83 to 97°]", "Cl1": "1 V at 2.40 Å, 1 Co at 2.44 Å (V–Cl–Co 97°) and 1 Rb at 3.23 Å", "Cl2": "1 V at 2.37 Å, 1 Co at 2.46 Å (V–Cl–Co 97°) and 1 Rb at 3.24 Å", "Cl3": "1 V at 2.41 Å, 1 Co at 2.43 Å (V–Cl–Co 96°) and 1 Rb at 3.22 Å"}, "shortest_distances_of_other_pairs_Å": {"Co–V": 3.61}, "lowest_mixture_of_other_formulas": [{"formula": "Rb3V2Cl9", "space_group": "P6_3/mmc", "share_of_atoms": 0.518, "formation_energy_eV_per_atom": -1.888, "structure_is_by_analogy": true}, {"formula": "CoCl2", "space_group": "R-3m", "share_of_atoms": 0.333, "formation_energy_eV_per_atom": -1.06, "structure_is_from": "the Materials Project"}, {"formula": "VCl3", "space_group": "P-1", "share_of_atoms": 0.148, "formation_energy_eV_per_atom": -1.498, "structure_is_from": "the Materials Project"}], "energy_above_that_mixture_meV_per_atom": 32}, "notes_on_the_results": {"notes": ["The crystal's relaxation began in space group P312 with 9 atoms in the primitive cell, and didn't keep that symmetry.", "Through its 6 Cl, Co shares edges with 3 V. Through its 6 Cl, V shares edges with 3 Co. That count leaves out Rb.", "The magnetic order is undecided, since the lowest states are too close to rank with confidence.", "Occupations of the d shells' natural orbitals, out of 1 for each spin, with U = 2.3 eV on Co and 1 eV on V: Co, majority 1.00 × 5 and minority 0.99 × 2, 0.14, 0.13, 0.04; V, majority 0.99 × 2, 0.30, 0.27, 0.14 and minority 0.23, 0.22, 0.09, 0.07, 0.06.", "The electrons with a U may settle in several states, and this is the lowest that a search found in this cell. The orbitals with a U have less symmetry than the starting structure, and the atoms were free to follow.", "The band gap is direct, at the zone-boundary point k = (0, 1, 0). Both edges of the gap belong to the minority spin. Here k is in the reciprocal axes of the conventional cell."]}, "run_times": {"relaxation_and_ground_state": ["The learned potential PET-OMat, first guess at the structure, which DFT may not use (9 atoms): 8 s on 4 vCPUs (AMD EPYC).", "r²SCAN+U+rVV10 single point, 3 runs (9 atoms, 4×4×4 k-mesh, spin-polarised): 1.7 to 14 min each on 4 vCPUs, summing to 18 min.", "r²SCAN+U+rVV10 search for the lowest filling of the orbitals, 3 runs (9 atoms, 12 k-points, spin-polarised, light settings): 41 s to 5.7 min each on 4 vCPUs, summing to 8.7 min.", "r²SCAN+U+rVV10 single point, 16 runs (9 atoms): from 11 s (45 k-points, light settings) to 39 s (45 k-points, spin-polarised) on 4 vCPUs, summing to 6.4 min.", "r²SCAN+U+rVV10 single point, 10 runs (18 atoms, 24 k-points, spin-polarised, light settings): 6 to 29 s each on 16 vCPUs, summing to 2.5 min.", "r²SCAN+U+rVV10 relaxation, 7 runs (spin-polarised): from 17 s (9 atoms, 4×4×4 k-mesh, 6 steps) to 47 s (9 atoms, 45 k-points, 8 steps) on 16 vCPUs, summing to 3.7 min.", "r²SCAN+U+rVV10 single point with band energies, 2 runs (9 atoms, 160 k-points, spin-polarised): 21 s (bands at 5 k-points) and 44 s (bands at 100 k-points) on 16 vCPUs (Intel Xeon).", "Together these used 4.2 vCPU-hours."]}}